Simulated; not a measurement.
{"formula": "C2H8I2N4S2", "space_group": "C2/c", "property": "effective masses", "method": {"name": "r²SCAN+rVV10 without spin–orbit coupling or phonons, as the bare bands' conductivity masses, averaged over each edge's carriers at 300 K", "program": "The DFT code and BoltzTraP2 26.3.1", "known_error": "We have no test on crystals of molecules or on bands as narrow as its electrons', whose masses depend strongly on the functional, and whose real carriers often hop as small polarons."}, "notes": ["A carrier's mass is the harmonic mean over directions.", "The distance to the next band is the least at one k-point, among the states within 0.1 eV of the edge.", "Spin–orbit coupling on its heavy atoms can change the masses markedly.", "Coordinates of k are in the reciprocal axes of the conventional cell.", "The remaining notes are on the crystal's structure and ground state.", "In a crystal of molecules, the gap in r²SCAN+rVV10 was typically 35 to 45% narrower than by G₀W₀ in our tests."], "caution": "The crystal's structure or ground state is in some doubt; see the notes after the results.", "values": {"electron_mass_mₑ": 4.7, "electron_masses_by_direction_mₑ": {"at 5° from the normal to the bc plane": 2.9, "along b": 3.9, "at 5° from c": 31}, "electron_density_of_states_mass_mₑ": 4.5, "effective_density_of_conduction_states_at_300_K_per_cm3": 2.4e+20, "conduction_bottom_at": "zone-boundary point k = (1, 0, 0)", "distance_to_the_next_conduction_band_eV": 0.0, "hole_mass_mₑ": 1.9, "hole_masses_by_direction_mₑ": {"at 9° from c": 0.93, "along b": 2.9, "at 9° from the normal to the bc plane": 6.4}, "hole_density_of_states_mass_mₑ": 2.3, "effective_density_of_valence_states_at_300_K_per_cm3": 8.5e+19, "valence_top_at": "Γ", "distance_to_the_next_valence_band_eV": 0.11}, "structure": {"cell": {"a": 21.736, "b": 5.201, "c": 9.669, "beta": 113.52}, "sites": [["C", "8f", 0.129, 0.0688, 0.6439], ["H", "8f", 0.053, -0.0281, 0.9359], ["H", "8f", 0.059, 0.2134, 0.0665], ["H", "8f", 0.1193, 0.3867, 0.5148], ["H", "8f", 0.1872, 0.39, 0.69], ["N", "8f", 0.0775, 0.051, 0.0397], ["N", "8f", 0.1471, 0.2982, 0.614], ["S", "8f", 0.1713, 0.0938, 0.3107], ["I", "4c", 0.25, 0.25, 0], ["I", "4e", 0, 0.463, 0.25]], "relaxed_in": "r²SCAN+rVV10", "starting_structure": "a measured one from the Crystallography Open Database"}, "ground_state": {"method": "r²SCAN+rVV10", "program": "dft", "energy_above_hull_meV_per_atom": 88, "magnetic_order": "none"}, "notes_on_the_results": {"notes": ["The remaining notes are on the crystal's structure and ground state.", "Learned potentials relaxed some other structures of this formula and put them higher, and DFT didn't calculate them, so one may still be lower."]}, "run_times": {"this_property": ["r²SCAN+rVV10 single point with band energies, 5 runs (36 atoms, 24 k-points): from 24 s (bands at 40 k-points) to 56 s (bands at 320 k-points) on 16 vCPUs (Intel Xeon), summing to 2.8 min.", "BoltzTraP2, band interpolation and Boltzmann transport (36 atoms, 8 bands, 338 irreducible k-points): 4 s on 4 vCPUs (AMD EPYC).", "Together these used 45 vCPU-minutes."]}}